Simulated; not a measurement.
{"formula": "C4H8Br4O2Sn", "space_group": "Pbcn", "property": "electric field gradients and quadrupole couplings", "method": {"name": "r²SCAN+rVV10", "program": "dft", "known_error": "In our tests on 74 crystals, 83 quadrupole couplings of various elements lay typically 10% from the measured ones, and within 25% four times in five, though small ones can be far off."}, "notes": ["The gradients are for atoms at rest. Vzz is the tensor's principal value of largest size. A coupling is the size of eQVzz/h, for the isotope's tabulated quadrupole moment Q (Stone, IAEA, INDC(NDS)-0833, 2021). A site's number counts its element's sites in the structure's order.", "Spin–orbit coupling is left out, which can move the gradients at and beside Sn. In our tests it moved some heavy elements' by next to nothing, and Bi's in Bi₂Se₃ by over half.", "Our tests had no ²H. Where water or a CH₃, NH₃ or NH₄ group turns, a measured coupling is an average, and can be far smaller.", "The remaining notes are on the crystal's structure and ground state.", "The gap in r²SCAN+rVV10 is typically 20 to 30% too narrow, by our tests."], "structure": {"cell": {"a": 8.709, "b": 11.193, "c": 11.068}, "sites": [["Sn", "4c", 0, 0.2138, 0.25], ["H", "8d", 0.0212, 0.1223, 0.6244], ["H", "8d", 0.1487, 0.0477, 0.8237], ["H", "8d", 0.1921, 0.1528, 0.0203], ["H", "8d", 0.22, 0.0044, 0.5332], ["C", "8d", 0.0612, 0.0506, 0.8939], ["C", "8d", 0.1362, 0.0661, 0.0153], ["O", "8d", 0.0201, 0.0622, 0.1093], ["Br", "8d", 0.0155, 0.3608, 0.0768], ["Br", "8d", 0.213, 0.3234, 0.7714]], "relaxed_in": "r²SCAN+rVV10", "starting_structure": "a measured one from the Crystallography Open Database"}, "values": {"sites": {"Sn": {"Vzz_1e21_V_per_m2": -9.84, "asymmetry": 0.75}, "H1": {"Vzz_1e21_V_per_m2": 2.58, "asymmetry": 0.08, "isotope": "2H", "quadrupole_coupling_size_MHz": 0.179, "highest_NQR_line_MHz": 0.137}, "H2": {"Vzz_1e21_V_per_m2": 2.67, "asymmetry": 0.08, "isotope": "2H", "quadrupole_coupling_size_MHz": 0.185, "highest_NQR_line_MHz": 0.142}, "H3": {"Vzz_1e21_V_per_m2": 2.67, "asymmetry": 0.1, "isotope": "2H", "quadrupole_coupling_size_MHz": 0.185, "highest_NQR_line_MHz": 0.143}, "H4": {"Vzz_1e21_V_per_m2": 2.59, "asymmetry": 0.09, "isotope": "2H", "quadrupole_coupling_size_MHz": 0.179, "highest_NQR_line_MHz": 0.138}, "C1": {"Vzz_1e21_V_per_m2": 4.95, "asymmetry": 0.19}, "C2": {"Vzz_1e21_V_per_m2": 5.1, "asymmetry": 0.24}, "O": {"Vzz_1e21_V_per_m2": -20.3, "asymmetry": 0.49, "isotope": "17O", "quadrupole_coupling_size_MHz": 12.5, "highest_NQR_line_MHz": 3.61}, "Br1": {"Vzz_1e21_V_per_m2": 44.8, "asymmetry": 0.0, "Vzz_axis": "towards a neighbouring Sn", "isotope": "79Br", "quadrupole_coupling_size_MHz": 335, "highest_NQR_line_MHz": 167}, "Br2": {"Vzz_1e21_V_per_m2": 47.3, "asymmetry": 0.07, "Vzz_axis": "towards a neighbouring Sn", "isotope": "79Br", "quadrupole_coupling_size_MHz": 353, "highest_NQR_line_MHz": 177}}}, "ground_state": {"method": "r²SCAN+rVV10", "program": "dft", "energy_above_hull_meV_per_atom": 145, "magnetic_order": "none"}, "notes_on_the_results": {"notes": ["By Löwdin's projections, Br1's p orbital along the axis of Vzz holds 1.51 electrons, and the two across it 1.93 each on average; Br2's p orbital along the axis of Vzz holds 1.51 electrons, and the two across it 1.94 each on average. These counts move charge from anions to cations, so they compare only between sites with like neighbours, and to about 0.03 electron. In our tests such counts followed large changes of a gradient, but not always those of about 10%."]}, "run_times": {"this_property": ["r²SCAN+rVV10 single point with electric field gradients (76 atoms, 54 k-points): 38 s on 16 vCPUs (AMD EPYC).", "r²SCAN+rVV10 single point (76 atoms, 54 k-points): 51 s on 16 vCPUs (AMD EPYC).", "Together these used 24 vCPU-minutes."]}}